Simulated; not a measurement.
{"formula": "GaAlSb2", "space_group": "P-4m2", "property": "thermal expansion", "method": {"name": "the quasi-harmonic approximation to first order (Grüneisen's relation), by finite displacements in r²SCAN+rVV10", "program": "The DFT code for the forces and stresses, with our own scripts for the phonons and their sums", "known_error": "In our test of r²SCAN on 31 insulators without moments, mostly simple and all bonded in three dimensions, the mean coefficient near 300 K was typically 9% from the measured one, and nine in ten were within 20%, while the seven whose axes were compared, all uniaxial, were typically 1 × 10⁻⁶/K off along an axis and 4 at worst, which a crystal that expands more may exceed."}, "notes": ["The phonons are frozen waves at 8 special wavevectors, in supercells of up to 24 atoms, with the crystal pulled and pushed by up to 0.8%.", "The modes and the stiffness are kept as at 0 K, so above 300 K a real crystal's coefficient usually rises further than these do.", "The full quasi-harmonic approximation, which lets the crystal soften as it swells and here, as a simplification, takes each frequency as a straight line in the strain, tends to overshoot in insulators.", "The listed modes are at the volume of 0 K, and their Grüneisen parameters are for pressure from all sides. A single mode's is less sure than a group's, above all at a low frequency.", "Left out are defects, melting and other changes of phase, and any anharmonicity beyond the modes' shift with strain.", "A mean coefficient is over the directions, and at one temperature unless a range is named. The bulk moduli are Reuss's bound. Those at 0 and 300 K are the static lattice's at those temperatures' volumes, so they have only the softening that comes from swelling. The modes are grouped by frequency, and their Grüneisen parameters are weighted by heat capacity. Those, the thermal pressures and any compliances are at the volume of 0 K with zero-point motion, and the mean coefficient is the thermal pressure over three times the modulus there.", "Wavevectors q are in the reciprocal axes of the conventional cell.", "The values leave out spin–orbit coupling.", "The remaining notes are on the crystal's structure and ground state.", "Without spin–orbit coupling, a narrow gap in r²SCAN+rVV10 of a compound of Sb, Te, Hg or Tl can be too wide as well as too narrow.", "With spin–orbit coupling a gap in r²SCAN+rVV10 is usually too narrow, so it needn't be nearer the real one than the gap without."], "structure": {"cell": {"a": 4.338, "c": 6.129}, "sites": [["Ga", "1a", 0, 0, 0], ["Al", "1c", 0.5, 0.5, 0.5], ["Sb", "2g", 0, 0.5, 0.2487]], "relaxed_in": "r²SCAN+rVV10", "starting_structure": "an ordered model of a disordered alloy, made by putting other elements into a structure from the Materials Project or the Crystallography Open Database and relaxing it with the learned potential PET-OMat"}, "values": {"mean_linear_expansion_at_300_K_1e-6_per_K": 5.4, "expansion_by_axis_at_300_K_1e-6_per_K": {"a": 5.3, "b": 5.3, "c": 5.5}, "thermal_pressure_by_axis_at_300_K_MPa_per_K": {"a": 0.9, "b": 0.9, "c": 0.91}, "compliances_at_0_K_per_TPa": {"S11 + S12": 11.1, "S13": -5.17, "S33": 16.3}, "mean_linear_expansion_by_temperature_1e-6_per_K": {"100 K": 2.1, "200 K": 4.6, "300 K": 5.4, "400 K": 5.7, "500 K": 5.9, "700 K": 6.0, "1000 K": 6.1, "1300 K": 6.1}, "mean_linear_expansion_from_300_to_1000_K_1e-6_per_K": 5.9, "fully_quasi_harmonic_expansion_at_300_K_1e-6_per_K": 5.5, "mean_gruneisen_parameter_at_300_K": 0.68, "mean_frequency_by_third_of_the_modes_cm-1": {"lowest": 66, "middle": 167, "highest": 286}, "gruneisen_parameter_by_third_of_the_modes": {"lowest": -0.5, "middle": 1.3, "highest": 1.4}, "part_of_mean_expansion_by_third_of_the_modes_1e-6_per_K": {"lowest": -1.3, "middle": 3.4, "highest": 3.3}, "thermal_pressure_at_300_K_MPa_per_K": 0.9, "zero_point_swelling_percent_of_volume": 0.35, "volume_at_300_K_Å3_per_atom": 29.01, "density_at_300_K_g_per_cm3": 4.87, "static_bulk_modulus_GPa": 57, "bulk_modulus_at_0_K_GPa": 56, "bulk_modulus_at_300_K_GPa": 55, "heat_capacity_at_constant_pressure_at_300_K_J_per_K_mol_atoms": 23.3, "specific_heat_at_300_K_J_per_g_K": 0.274, "calculated_wavevectors": [{"at": "q = (1/6, 0, 0)", "percent_of_zone": 7.4, "modes_as_cm-1_and_gruneisen_parameter": [[27, -0.2], [36, 0.3], [56, 1.1], [64, -1.5], [83, -0.5], [151, 1.2], [205, 1.29], [209, 1.55], [218, 1.4], [310, 1.32], [314, 1.22], [325, 1.18]]}, {"at": "q = (1/6, 0, 1/3)", "percent_of_zone": 14.8, "modes_as_cm-1_and_gruneisen_parameter": [[44, -0.5], [47, 0.0], [62, -1.1], [76, -0.1], [96, 1.0], [131, 1.2], [207, 1.51], [208, 1.53], [218, 1.14], [307, 1.36], [310, 1.35], [329, 1.1]]}, {"at": "X", "percent_of_zone": 3.7, "modes_as_cm-1_and_gruneisen_parameter": [[55, -0.7], [64, -0.7], [80, 0.0], [90, 0.1], [126, 1.2], [127, 1.0], [195, 1.51], [207, 1.53], [216, 1.31], [301, 1.4], [306, 1.37], [316, 1.29]]}, {"at": "q = (1/2, 0, 1/3)", "percent_of_zone": 7.4, "modes_as_cm-1_and_gruneisen_parameter": [[48, -1.3], [55, -0.8], [55, -1.2], [61, -0.6], [145, 1.0], [150, 0.8], [201, 1.46], [211, 1.49], [212, 1.38], [311, 1.34], [316, 1.29], [316, 1.27]]}, {"at": "q = (1/3, 1/6, 0)", "percent_of_zone": 14.8, "modes_as_cm-1_and_gruneisen_parameter": [[58, -0.3], [62, -0.3], [79, -0.4], [91, -0.1], [110, 1.1], [139, 1.2], [195, 1.4], [206, 1.62], [214, 1.41], [302, 1.33], [306, 1.44], [318, 1.25]]}, {"at": "q = (1/3, 1/6, 1/3)", "percent_of_zone": 29.6, "modes_as_cm-1_and_gruneisen_parameter": [[55, -0.7], [63, -0.4], [69, -0.3], [86, 0.0], [124, 1.0], [139, 1.0], [199, 1.44], [205, 1.52], [214, 1.43], [306, 1.37], [308, 1.38], [316, 1.26]]}, {"at": "q = (1/2, 1/3, 0)", "percent_of_zone": 7.4, "modes_as_cm-1_and_gruneisen_parameter": [[62, -1.1], [68, -1.1], [69, -1.1], [77, -0.9], [144, 1.3], [151, 1.1], [202, 1.48], [203, 1.67], [208, 1.46], [297, 1.56], [316, 1.28], [317, 1.26]]}, {"at": "q = (1/2, 1/3, 1/3)", "percent_of_zone": 14.8, "modes_as_cm-1_and_gruneisen_parameter": [[64, -0.9], [72, -0.8], [84, -0.2], [95, -0.2], [137, 1.3], [144, 1.1], [197, 1.5], [197, 1.47], [210, 1.58], [297, 1.53], [309, 1.34], [310, 1.35]]}]}, "ground_state": {"method": "r²SCAN+rVV10", "program": "dft", "energy_above_hull_meV_per_atom": 4, "magnetic_order": "none"}, "notes_on_the_results": {"notes": ["As a check, a set that samples the zone more coarsely (6 special wavevectors, in supercells of up to 16 atoms) gives a mean coefficient of 5.2 × 10⁻⁶/K and a mean Grüneisen parameter of 0.65. Along an axis the two sets' coefficients differ by up to 0.3 × 10⁻⁶/K. Both sets were chosen by the learned potentials PET-OMAD and PET-MAD, which give 2.1 and 5.0 × 10⁻⁶/K for the mean coefficient, on structures that the potentials relaxed and DFT didn't.", "In the coarser set of wavevectors, the Grüneisen parameters of the groups of modes differ by up to 0.05, and their mean frequencies by up to 1%.", "Modes with a negative Grüneisen parameter, which stiffen as the crystal swells, take 1.4 × 10⁻⁶/K from the mean coefficient, which is 21% of what the rest adds. In the coarser set that share is 23%. They lie at 64 cm⁻¹ on average, with 70% of their kinetic energy on Sb.", "In DFT the crystal has no imaginary mode at the wavevectors that were calculated for these numbers, near the volume that zero-point motion gives it. It is stable throughout the zone in the learned potentials PET-OMAD, PET-MAD and PET-OMat, on structures that the potentials relaxed and DFT didn't.", "A separate calculation of its harmonic spectrum, by frozen waves, found no imaginary mode at its own wavevectors."]}, "run_times": {"this_property": ["The learned potential PET-OMAD, relaxation, and quasi-harmonic phonons in supercells (4-atom unit cell): 52 s on 4 vCPUs (Intel Xeon).", "The learned potential PET-MAD, relaxation, and quasi-harmonic phonons in supercells (4-atom unit cell): 74 s on 4 vCPUs (Intel Xeon).", "The learned potential PET-OMat, relaxation, and quasi-harmonic phonons in supercells (4-atom unit cell): 51 s on 4 vCPUs (Intel Xeon).", "r²SCAN+rVV10 single point, 12 runs (4 atoms, 490 k-points): 5 to 12 s each on 4 vCPUs (AMD EPYC), summing to 88 s.", "r²SCAN+rVV10 single point, 300 runs: from 9 s (8 atoms, 240 k-points) to 67 s (24 atoms, 72 k-points) on 16 vCPUs (AMD EPYC), summing to 2.9 h.", "Together these used 47 vCPU-hours."]}}